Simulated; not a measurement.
{"formula": "Y4Al2O9", "space_group": "P2_1/c", "property": "electric field gradients and quadrupole couplings", "method": {"name": "r²SCAN", "program": "dft", "known_error": "In our tests on 74 crystals, 83 quadrupole couplings of various elements lay typically 10% from the measured ones, and within 25% four times in five, though small ones can be far off."}, "notes": ["The gradients are for atoms at rest. Vzz is the tensor's principal value of largest size. A coupling is the size of eQVzz/h, for the isotope's tabulated quadrupole moment Q (Stone, IAEA, INDC(NDS)-0833, 2021). A site's number counts its element's sites in the structure's order.", "The remaining notes are on the crystal's structure and ground state.", "The gap in r²SCAN is typically 20 to 30% too narrow, by our tests."], "caution": "Some of these results are doubtful; see the notes after them.", "values": {"sites": {"Y1": {"Vzz_1e21_V_per_m2": 9.57, "asymmetry": 0.54}, "Y2": {"Vzz_1e21_V_per_m2": -6.6, "asymmetry": 0.98}, "Y3": {"Vzz_1e21_V_per_m2": 10.5, "asymmetry": 0.93}, "Y4": {"Vzz_1e21_V_per_m2": -7.27, "asymmetry": 0.64}, "Al1": {"Vzz_1e21_V_per_m2": 2.42, "asymmetry": 0.95, "Vzz_axis": "at 70° to its shortest bond (to O)", "isotope": "27Al", "quadrupole_coupling_size_MHz": 8.59, "highest_NQR_line_MHz": 2.29}, "Al2": {"Vzz_1e21_V_per_m2": 2.75, "asymmetry": 0.29, "Vzz_axis": "at 76° to its shortest bond (to O)", "isotope": "27Al", "quadrupole_coupling_size_MHz": 9.76, "highest_NQR_line_MHz": 2.88}, "O1": {"Vzz_1e21_V_per_m2": 1.73, "asymmetry": 0.74, "isotope": "17O", "quadrupole_coupling_size_MHz": 1.07, "highest_NQR_line_MHz": 0.296}, "O2": {"Vzz_1e21_V_per_m2": 1.93, "asymmetry": 0.55, "isotope": "17O", "quadrupole_coupling_size_MHz": 1.19, "highest_NQR_line_MHz": 0.34}, "O3": {"Vzz_1e21_V_per_m2": 2.54, "asymmetry": 0.6, "isotope": "17O", "quadrupole_coupling_size_MHz": 1.57, "highest_NQR_line_MHz": 0.444}, "O4": {"Vzz_1e21_V_per_m2": 1.08, "asymmetry": 0.42, "isotope": "17O", "quadrupole_coupling_size_MHz": 0.671, "highest_NQR_line_MHz": 0.195}, "O5": {"Vzz_1e21_V_per_m2": -1.95, "asymmetry": 0.43, "isotope": "17O", "quadrupole_coupling_size_MHz": 1.2, "highest_NQR_line_MHz": 0.349}, "O6": {"Vzz_1e21_V_per_m2": 1.69, "asymmetry": 1.0, "isotope": "17O", "quadrupole_coupling_size_MHz": 1.04, "highest_NQR_line_MHz": 0.276}, "O7": {"Vzz_1e21_V_per_m2": 1.29, "asymmetry": 0.76, "isotope": "17O", "quadrupole_coupling_size_MHz": 0.8, "highest_NQR_line_MHz": 0.22}, "O8": {"Vzz_1e21_V_per_m2": 1.08, "asymmetry": 0.13, "isotope": "17O", "quadrupole_coupling_size_MHz": 0.668, "highest_NQR_line_MHz": 0.2}, "O9": {"Vzz_1e21_V_per_m2": 2.19, "asymmetry": 0.46, "isotope": "17O", "quadrupole_coupling_size_MHz": 1.36, "highest_NQR_line_MHz": 0.392}}}, "structure": {"cell": {"a": 7.348, "b": 10.415, "c": 11.135, "beta": 108.35}, "sites": [["Y", "4e", 0.0852, 0.117, 0.4117], ["Y", "4e", 0.2321, 0.6118, 0.7131], ["Y", "4e", 0.2764, 0.0941, 0.8051], ["Y", "4e", 0.4092, 0.6326, 0.0587], ["Al", "4e", 0.0883, 0.6801, 0.3842], ["Al", "4e", 0.4551, 0.1748, 0.1242], ["O", "4e", 0.0258, 0.5244, 0.3293], ["O", "4e", 0.0332, 0.2286, 0.7477], ["O", "4e", 0.1134, 0.7366, 0.5366], ["O", "4e", 0.1891, 0.0034, 0.6064], ["O", "4e", 0.3185, 0.7228, 0.3823], ["O", "4e", 0.3219, 0.2366, 0.9779], ["O", "4e", 0.3334, 0.0002, 0.3911], ["O", "4e", 0.4329, 0.0104, 0.1414], ["O", "4e", 0.4759, 0.2418, 0.7659]], "relaxed_in": "r²SCAN", "starting_structure": "a calculated one from the Materials Project"}, "ground_state": {"method": "r²SCAN", "program": "dft", "energy_above_hull_meV_per_atom": 22, "magnetic_order": "none"}, "notes_on_the_results": {"notes": ["By Löwdin's projections, Al1's p orbital along the axis of Vzz holds 0.40 electrons, and the two across it 0.44 each on average; Al2's p orbital along the axis of Vzz holds 0.40 electrons, and the two across it 0.45 each on average. These counts move charge from anions to cations, so they compare only between sites with like neighbours, and to about 0.03 electron. So small an imbalance says little about the gradient.", "Where the asymmetry is near 1, Vzz's sign and axis say little."]}, "run_times": {"this_property": ["r²SCAN single point with electric field gradients (60 atoms, 48 k-points): 2.4 min on 16 vCPUs (Intel Xeon).", "r²SCAN single point (60 atoms, 48 k-points): 76 s on 16 vCPUs (Intel Xeon).", "Together these used 59 vCPU-minutes."]}}